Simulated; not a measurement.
{"formula": "Ga2O3", "space_group": "C2/m", "property": "point defect", "of": {"defect": "interstitial Au"}, "method": {"name": "DD-RSH-CAM supercell at one k-point, with the atoms relaxed from where r²SCAN left them after a search in PBEsol, and corrected for its size", "program": "VASP 6.6.1, with our DFT code for the band gap and the permittivities, and pydefect 0.10.1 for the correction", "known_error": "Only four levels of V to Ni in semiconductors were checked, which were 0.5 eV from measured ones on average and up to 1.2; those tests had no relaxation in the hybrid and no 4d or 5d guest. This method failed a later check on impurities of many sorts, though it would have passed without the cases in Ge. It missed 6 of 24 measured levels, and we allowed at most a fifth. With each missed one put at a band edge, it was off by 19% of the gap on average, and a guess of mid-gap by 28%. That leaves out 82 more, which it hadn't settled or hadn't been run for. Of the 17 in hosts other than Ge it missed 3, and was off by 14%, against that guess's 25%."}, "notes": ["Charges from +4 to +1 were calculated, in a supercell of 80 atoms whose images lie 9.5 Å apart. There, at one mean-value k-point, away from Γ, VASP relaxed 25 defect structures with PBEsol, and then, with r²SCAN, the best at each charge that the defect held. A relaxation stops, often at its first step in the second functional, once it is predicted to gain under 4 meV more in the first or 8 meV in the second, and that gain is counted. One that runs out of steps may have up to 50 meV left. The size correction (after Kumagai and Oba) uses a static permittivity of 10.0 to 12.4 by axis.", "No charge more positive than +4 was calculated, though it may reach one, so a level may be missing. Each charge's spin was chosen at a k-point that splits degenerate levels, and in PBEsol unless another came close there, so a higher one may be the true one. Only its likeliest places were calculated, so a lower one may have been missed. Only the nearest neighbours are listed, so longer bonds may be left out.", "Spin–orbit coupling is left out, though it is strong in the 5d shell of Au, so any level or spin that involves that shell is less sure.", "The remaining notes are on the crystal's structure and ground state.", "The gap in r²SCAN is typically 20 to 30% too narrow, by our tests."], "caution": "Some of these results are doubtful; see the notes after them.", "structure": {"cell": {"a": 12.255, "b": 3.039, "c": 5.808, "beta": 103.81}, "sites": [["Ga", "4i", 0.0905, 0, 0.2948], ["Ga", "4i", 0.3413, 0, 0.1855], ["O", "4i", 0.1642, 0, 0.6092], ["O", "4i", 0.1733, 0, 0.0635], ["O", "4i", 0.4963, 0, 0.7562]], "relaxed_in": "r²SCAN", "starting_structure": "a measured one from the Crystallography Open Database"}, "values": {"host_band_gap_eV": 5.73, "stable_charges": null, "transition_levels": [{"charges": "+4/+3", "above_valence_band_eV": 0.88, "below_conduction_band_eV": 4.84}, {"charges": "+3/+1", "above_valence_band_eV": 2.05, "below_conduction_band_eV": 3.68}, {"charges": "+1/0", "above_valence_band_eV": null, "below_conduction_band_eV": null}]}, "ground_state": {"method": "r²SCAN", "program": "our DFT code", "energy_above_hull_meV_per_atom": 0, "magnetic_order": "none"}, "notes_on_the_results": {"notes": ["VASP then relaxed the perfect cell and four of the defect's structures in DD-RSH-CAM, on the same lattice. The perfect cell's atoms moved by up to 0.05 Å, which gained 0.13 eV, and the defect's structures were given the same moves beforehand. The valence-band top is the perfect cell's highest level, moved by r²SCAN's step from its k-point to the true top. The gap of 5.73 eV is DD-RSH-CAM's by our DFT code on r²SCAN's structure, plus the 0.06 eV by which relaxing widened it at the cell's k-point. DD-RSH-CAM's share of exact exchange falls from 100% at short range to 26% at long range, which is the inverse of the crystal's electronic permittivity, and is half way between at 0.3 Å.", "The study in r²SCAN has these doubts. No charge more negative than +1 was calculated. The defect may rearrange again to take more carriers, so which of those are stable isn't known. The hybrid started only from its structures, so a level beside a charge of 0 isn't settled here either.", "With r²SCAN, VASP also ran the states that are stable or nearly so in a larger supercell, of 160 atoms whose images lie 12.2 Å apart, but at a charge of +4, a carrier that was held in the first cell didn't stay localised there. So they all keep the first cell's energies, of which that state's is less sure than usual.", "As the Fermi level rises through the gap, the defect's charge seems to go from +4 to +3, then +1, then 0. (+4/+3) lies 0.88 eV above the valence-band top and 4.84 eV below the conduction-band bottom. (+3/+1) lies 2.05 eV above the valence-band top and 3.68 eV below the conduction-band bottom. It takes more than one electron at once (negative U), and there the charge +2 lies 0.22 eV higher. (+1/0) is shallow: no supercell had that charge, and a hydrogen-like model with a calculated band mass of 0.26 free-electron masses binds it by roughly 0.03 eV. No negative state was found to be stable in the gap.", "Counting from the valence-band top, the study from r²SCAN's energies, in HSE06's gap of 4.2 eV, has (+3/+1) at 1.11 eV; (+1/0) shallow, about 0.03 eV from the conduction-band bottom by a hydrogen-like model. That puts (+3/+1) 3.07 eV below HSE06's conduction-band bottom. Not all of that study's levels are settled.", "At a charge of +3, it has 4 O at 1.90 to 2.07 Å, and one Ga atom has moved 1.2 Å away from it. At a charge of +4, with one unpaired electron and 78% of the atoms' spin on one O, it has 4 O at 1.89 to 2.04 Å, and one Ga atom has moved 1.3 Å away from it. At a charge of +1, it has 2 O at 1.97 Å.", "The defect's own relaxation in DD-RSH-CAM gained 0.54 eV at +4, 0.32 eV at +3, 0.20 eV at +2 and 0.12 eV at +1.", "The following capture's numbers are only for information, and aren't settled, since one of its two states isn't counted as stable. At a charge of +3 the defect can capture an electron from the conduction-band bottom, which frees 3.46 eV. The atoms then move, by 6.9 amu^½ Å in mass-weighted distance, and give 2.21 eV to phonons, so the emission peaks at 1.25 eV. Of that relaxation, 0.32 eV is the correction for the cell's size, mostly for the ions' polarisation beyond it. The motion and its forces are only those within the cell. By the forces that set off that motion, the phonons' mean energy is 58 meV, and so the Huang–Rhys factor is 38. That makes the band 0.84 eV wide at half its height in the cold, and 0.93 eV at 300 K. The two states' parabolas cross 0.18 eV up, which is the classical barrier to capture without light. Any error in DD-RSH-CAM's gap passes into these energies. This capture is at the level (+3/+2), 2.27 eV above the valence-band top and 3.46 eV below the conduction-band bottom. That isn't among the levels above, since the state at a charge of +2 misses being stable by 0.22 eV where it comes nearest. In that state, with one unpaired electron and 52% of the atoms' spin on one Au, it has 3 O at 1.92 to 2.30 Å, and one Ga atom has moved 1.3 Å away from it.", "Where Au has a partly filled d or f shell, its levels are less sure, since its starting structures and spins come from semilocal functionals, and a hybrid too can misplace such a shell. No run was made at a charge of 0, so a deeper state there isn't ruled out. No run was made at a negative charge, since the search stops where PBEsol shows no level of the defect's own for more electrons, so such a state isn't ruled out. No search was made for a distortion that traps its electron on the host's atoms, and one so light is taken to stay free.", "In the study in r²SCAN, the last hole at a charge of +4 is bound hardly more deeply, if at all, than one that traps itself in the perfect crystal, which gains 0.67 eV with its self-interaction avoided. So it may belong or pass to the host, and that charge may not be stable. In our tests on nine oxides of Zn, Cd or main-group metals, DD-RSH-CAM's gap was always wider than the measured one, by 0.7 eV on average. So this gap may be too wide, and levels may lie nearer one edge or both than is given.", "This defect has no settled list of stable charges in HSE06 or DD-RSH-CAM, so the functionals aren't compared on those, or on whether it has donor or acceptor levels. The one level that can be compared is (+3/+1): r²SCAN, HSE06 and DD-RSH-CAM put it 27%, 26% and 36% of the way up their gaps, and differ by 10% of the gap. Levels that aren't settled in HSE06 or DD-RSH-CAM are left out of this comparison, and the functionals may differ more on those. These results aren't independent: each hybrid starts from r²SCAN's structures and spins and tries no other charge, and r²SCAN takes HSE06's band edges.", "Across a series of dopants between the atoms in this crystal, r²SCAN, HSE06 and DD-RSH-CAM mostly agree on the trend of the levels that all three give as values. Among 9 dopants, 30 pairs of those levels have the same charges and lie at least 5% of the gap apart in some functional, and all three put 28 of these pairs in the same order. That leaves out any level that one of them doesn't settle, on which they may agree less. On whether a dopant can turn positive, negative, both or neither anywhere in the gap, they agree for 9 of the 9 whose stable charges all three give."]}, "run_times": {"this_property": ["Our DFT code, r²SCAN DFPT permittivity and Born charges with their ground state (10 atoms, 96 k-points, further k-points of its own for the field's response): 20 s on 4 vCPUs (AMD EPYC 9R45).", "Our DFT code, RPA@r²SCAN dielectric matrix at one q-point with its ground state (10 atoms, 6 k-points, 943 empty bands, 150 eV screening cutoff): 6 s on 16 vCPUs (AMD EPYC).", "Our DFT code, DD-RSH-CAM single point (10 atoms, 72 k-points): 25 s on 16 vCPUs (AMD EPYC).", "Our DFT code, DD-RSH-CAM's screened stand-in single point with band energies (10 atoms, 72 k-points, bands at 5 k-points): 52 s on 16 vCPUs (AMD EPYC).", "Our DFT code, r²SCAN single point (10 atoms, 96 k-points): 14 s on 4 vCPUs (Intel Xeon).", "Our DFT code, HSE06 single point with band energies (10 atoms, 72 k-points, bands at 5 k-points): 32 s on 16 vCPUs (Intel Xeon).", "Our DFT code, r²SCAN single point with band energies (10 atoms, 200 k-points, bands at 4 k-points): 5 s on 4 vCPUs (Intel Xeon).", "Our DFT code, r²SCAN DFPT Γ-point phonons, permittivity and Born charges with their ground state (10 atoms, 96 k-points, further k-points of its own for the field's response): 20 s on 16 vCPUs (Intel Xeon).", "pydefect, finite-size charge corrections, 39 runs: 2 to 4 s each on 4 vCPUs, summing to 87 s.", "Its runs, timed or not, include those on the perfect crystal, and the semilocal search for the defect's structures."]}}